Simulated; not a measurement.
{"material": "4 layers of MoS₂, stacked as AbA BaB AbA BaB", "series": ["4 layers of MoS₂: the stacking changes"], "method": "Plane-wave PAW DFT in VASP, with static nuclei and a dipole correction, for a free-standing stack. It's relaxed in r²SCAN+rVV10 at 380 eV and 12×12 k-points, and again in each of rev-vdW-DF2, optB86b-vdW and LDA, on that method's own lattice. The lattice is the lone layer's. HSE06-D3(BJ) gives single points on the r²SCAN+rVV10 structures, at 350 eV and 6×6 k-points. Levels are generalised Kohn–Sham ones, on the mesh and the lines of symmetry, or for HSE06 on its mesh and at the main method's edges and valleys. Spin–orbit coupling is left out unless it's named, and starts with spin were tried in r²SCAN+rVV10. Each layer's type of structure is assumed, and it may never have been made in that form. The stacking is chosen, and keeps its threefold symmetry. It needn't be the lowest. The FFT grids are set by hand, so that compared runs share them, and VASP warns wherever one is under its accurate size.", "definitions": "A stacking's letters are its planes' sites from the bottom, with capitals for the anions and a space between layers. Two layers are parallel if the sites run the same way from the first plane of each to its second. The binding energy is against the layers alone on the same lattice, per area of one interface, and a spacing is between the facing planes of atoms. The potential's step is the electrostatic potential in the vacuum above less that below, and so is positive where the dipole points up. An electron's vacuum level is that much higher below than above. The polarisation is the dipole per area, which is ε₀ times the step. The moved electrons are those that cross the middle of a gap as the layers are put together.", "known_errors": ["Against measurements, r²SCAN+rVV10's mean absolute error, as a share of their mean, is 16% for the steps of BN's and four dichalcogenides' parallel stacks of 2 to 6 layers (chiefly Wang et al., arXiv:2108.07659, and Cao et al., arXiv:2407.20303; 14 values, mostly too low; 18% in changes between like cases, with 13 of 16 the right way; mark met); 0.3% for hexagonal layers' lattice constants, against their bulk crystals' (11 values, mostly too high; 2.2% in changes between like cases, with 53 of 53 the right way; mark met); 1.6% for the distances between layers' middles, against their bulk crystals' (13 values, mostly too high; 3.4% in changes between like cases, with 67 of 67 the right way; mark met). The marks are our own, and were set beforehand.", "r²SCAN+rVV10's steps are 10% off measured ones in bilayers and 20% in thicker stacks, for BN and dichalcogenides. It puts MoS₂'s above those of WS₂, MoSe₂ and WSe₂, where the one study of all four puts it lowest.", "The LDA has no long-range dispersion. Its binding energies in an early sample of bilayers differ from r²SCAN+rVV10's by 34% (144 cases, mostly below, and 50% at worst).", "Band edges and gaps weren't checked against measurements. These methods' gaps, HSE06's included, are usually under a free layer's quasiparticle gap."], "layers": [{"layer": "MoS₂", "structure": "trigonal prismatic (H)", "r²SCAN+rVV10": {"own_lattice_constant_A": 3.171, "strain_percent": 0.0, "size_of_its_own_step_V": 0.0}}], "each_layer_against_the_one_below": ["antiparallel", "antiparallel", "antiparallel"], "lattice_constant_A": {"r²SCAN+rVV10": 3.171, "rev-vdW-DF2": 3.163, "optB86b-vdW": 3.161, "LDA": 3.12}, "binding_energy_meV_per_A2": {"r²SCAN+rVV10": 22.28, "LDA": 12.91}, "spacings_from_the_bottom_A": {"r²SCAN+rVV10": [3.116, 3.109, 3.116], "rev-vdW-DF2": [3.041, 3.04, 3.041], "optB86b-vdW": [3.058, 3.058, 3.058], "LDA": [2.926, 2.931, 2.926]}, "potential's_step_mV": {"r²SCAN+rVV10": 0.0, "rev-vdW-DF2": 0.0, "optB86b-vdW": 0.0, "LDA": 0.0, "HSE06-D3(BJ)": 0.0}, "methods_agree_on_its_sign": "too small to tell", "polarisation_pC_per_m": {"r²SCAN+rVV10": 0.0, "rev-vdW-DF2": 0.0, "optB86b-vdW": 0.0, "LDA": 0.0, "HSE06-D3(BJ)": 0.0}, "rise_of_the_mean_potential_at_the_atoms_from_each_layer_to_the_next_mV": {"r²SCAN+rVV10": [7.3, 0.0, -7.3], "rev-vdW-DF2": [8.7, 0.0, -8.7], "rev-vdW-DF2 with spin–orbit coupling": [8.7, 0.0, -8.7], "optB86b-vdW": [7.6, 0.0, -7.6], "LDA": [12.9, 0.0, -12.9], "HSE06": [6.4, 0.0, -6.4]}, "electrons_moved_up_across_each_gap_1e12_per_cm2": {"r²SCAN+rVV10": [-0.07, 0.0, 0.07]}, "gap_eV": {"r²SCAN+rVV10": 1.151, "rev-vdW-DF2": 0.981, "rev-vdW-DF2 with spin–orbit coupling": 0.976, "optB86b-vdW": 1.014, "LDA": 0.858, "HSE06": 1.58}, "valence_and_conduction_edges_against_the_vacuum_above_eV": {"r²SCAN+rVV10": [-5.558, -4.407], "rev-vdW-DF2": [-5.573, -4.591], "rev-vdW-DF2 with spin–orbit coupling": [-5.57, -4.594], "optB86b-vdW": [-5.544, -4.53], "LDA": [-5.478, -4.62], "HSE06": [-5.797, -4.217]}, "their_places": {"r²SCAN+rVV10": ["Γ, with 10%, 40%, 40% and 10% on the layers from the bottom", "0.53 of the way from Γ to K, with 14%, 36%, 36% and 14% on the layers from the bottom"], "rev-vdW-DF2 with spin–orbit coupling": ["Γ, with 10%, 40%, 40% and 10% on the layers from the bottom", "0.53 of the way from Γ to K, with 14%, 36%, 36% and 14% on the layers from the bottom"], "HSE06": ["Γ, with 10%, 40%, 40% and 10% on the layers from the bottom", "K, with 0%, 50%, 50% and 0% on the layers from the bottom"]}, "r²SCAN+rVV10_structure": {"cell_A": [[2.7463, -1.5856, 0.0], [2.7463, 1.5856, 0.0], [0.0, 0.0, 37.0]], "fractional_positions": {"S": "0.0000 0.0000 0.2053; 0.0000 0.0000 0.2895; 0.3333 0.3333 0.3737; 0.3333 0.3333 0.4580; 0.0000 0.0000 0.5420; 0.0000 0.0000 0.6263; 0.3333 0.3333 0.7105; 0.3333 0.3333 0.7947", "Mo": "0.3333 0.3333 0.2474; 0.0000 0.0000 0.4159; 0.3333 0.3333 0.5841; 0.0000 0.0000 0.7526"}}, "run_times": ["r²SCAN+rVV10 relaxation in VASP, 3 runs (3 atoms): 91 to 117 s each on 8 vCPUs (AMD EPYC).", "r²SCAN+rVV10 relaxation in VASP (12 atoms): 374 s on 16 vCPUs (Intel Xeon).", "r²SCAN+rVV10 single point and bands in VASP (12 atoms): 293 s on 32 vCPUs (Intel Xeon).", "rev-vdW-DF2 relaxation in VASP, 3 runs (3 to 12 atoms): 54 to 466 s each on 8 vCPUs (AMD EPYC).", "rev-vdW-DF2 single point and bands in VASP (12 atoms): 208 s on 16 vCPUs (AMD EPYC).", "rev-vdW-DF2 single point and bands with spin–orbit coupling in VASP (12 atoms): 469 s on 32 vCPUs (AMD EPYC).", "optB86b-vdW relaxation in VASP, 3 runs (3 to 12 atoms): 58 to 314 s each on 8 vCPUs (AMD EPYC).", "optB86b-vdW single point and bands in VASP (12 atoms): 136 s on 16 vCPUs (Intel Xeon).", "LDA relaxation in VASP, 3 runs (3 to 12 atoms): 29 to 385 s each on 8 vCPUs (AMD EPYC).", "LDA single point and bands in VASP (12 atoms): 151 s on 16 vCPUs (AMD EPYC).", "r²SCAN+rVV10 single points with spin in VASP (12 atoms): 954 s on 16 vCPUs (AMD EPYC).", "r²SCAN+rVV10 single points of the layers, together and alone, in VASP (12 atoms): 388 s on 16 vCPUs (AMD EPYC).", "HSE06-D3(BJ) single point in VASP (12 atoms): 2,472 s on 32 vCPUs (Intel Xeon)."]}